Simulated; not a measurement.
{"formula": "NdBi2O4I", "space_group": "P4/mmm", "property": "elastic stiffness", "method": {"name": "r²SCAN, from the stresses under strains of about 1% with the atoms relaxed, at 0 K", "program": "our DFT code", "known_error": "In our tests of r²SCAN on semiconductors and insulators without moments, the bulk modulus was typically 6% from the measured one (167 crystals), and the shear modulus 4%, mostly too high (57)."}, "notes": ["The constants are the independent ones, in Voigt's notation, with x along a and y in the plane of a and b.", "The first three moduli are a polycrystal's, as Hill's means of Reuss's and Voigt's bounds, and they give the sound speeds and the Debye temperature. The hydrostatic bulk modulus is a single crystal's, in the limit of zero pressure. The minimum conductivity is Cahill's estimate of what vibrations alone would carry in the same solid fully disordered, at high temperature, and isn't the crystal's.", "An elastically stable crystal can still have unstable vibrations.", "With 4f held in the core, any softening from those electrons' order or their response to a strain is left out. In our tests on 19 such crystals of trivalent lanthanides, eight of them elements, the bulk modulus was typically 4% from the measured one.", "The values leave out spin–orbit coupling.", "The remaining notes are on the crystal's structure and ground state.", "Nd is calculated as trivalent, with its 4f electrons held in the core, so their moment and levels are left out. Its PAW file is pslibrary's, regenerated with an added f projector that was set by agreement with VASP.", "The gap in r²SCAN is typically 20 to 30% too narrow, by our tests.", "With spin–orbit coupling a gap in r²SCAN is usually too narrow, so it needn't be nearer the real one than the gap without.", "The ground state's values with spin–orbit coupling are our DFT code's without it, plus the changes that VASP finds in r²SCAN, since our DFT code can't add it with our PAW files that hold 4f electrons in the core."], "caution": "The crystal's structure or ground state is in some doubt; see the notes after the results.", "values": {"bulk_modulus_GPa": 68.9, "shear_modulus_GPa": 37.8, "young_modulus_GPa": 95.9, "poisson_ratio": 0.27, "elastically_stable": true, "elastic_constants_GPa": {"C11": 159, "C12": 75.5, "C13": 32.3, "C33": 79.1, "C44": 24.6, "C66": 72.6}, "density_g_per_cm3": 8.11, "hydrostatic_bulk_modulus_GPa": 62.5, "bulk_modulus_bounds_GPa": [62.5, 75.3], "shear_modulus_bounds_GPa": [34.1, 41.5], "universal_anisotropy_index": 1.3, "bulk_over_shear_modulus": 1.82, "young_moduli_along_x_y_z_GPa": [119, 119, 70.2], "linear_compressibilities_along_x_y_z_per_TPa": [2.84, 2.84, 10.3], "longitudinal_sound_speed_km_per_s": 3.84, "transverse_sound_speed_km_per_s": 2.16, "mean_sound_speed_km_per_s": 2.4, "debye_temperature_K": 267, "minimum_lattice_thermal_conductivity_W_per_m_K": 0.63}, "structure": {"cell": {"a": 3.978, "c": 9.744}, "sites": [["Nd", "1a", 0, 0, 0], ["Bi", "2h", 0.5, 0.5, 0.2587], ["O", "4i", 0, 0.5, 0.1499], ["I", "1b", 0, 0, 0.5]], "relaxed_in": "r²SCAN", "starting_structure": "a measured one from the Crystallography Open Database"}, "ground_state": {"method": "r²SCAN", "program": "our DFT code", "energy_above_hull_meV_per_atom": 0, "magnetic_order_without_4f_moments": "none"}, "notes_on_the_results": {"notes": ["The remaining notes are on the crystal's structure and ground state.", "The ground state's band edges weren't searched for again with spin–orbit coupling, so its gap with that may be too wide."]}, "run_times": {"this_property": ["Our DFT code, r²SCAN relaxation in a fixed cell for the elastic constants, 2 runs (8 atoms, 128 k-points, 5 steps): 10 to 12 s each on 16 vCPUs (AMD EPYC).", "Our DFT code, r²SCAN relaxation in a fixed cell for the elastic constants, 3 runs (8 atoms, 128 k-points): from 11 s (3 steps) to 25 s (4 steps) on 4 vCPUs (AMD EPYC), summing to 52 s.", "Together these used 9.3 vCPU-minutes."]}}